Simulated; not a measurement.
{"formula": "MgMnSe2", "space_group": "R-3m", "property": "refractive index and optical absorption", "method": {"name": "r²SCAN by independent particles, moved to HSE06's gap, without excitons, local fields, phonons or spin–orbit coupling", "program": "dft", "known_error": "We have no test on magnets, and in our tests on 54 other crystals with direct gaps over 1.2 eV, it missed the refractive index measured below the gap by 3% on average."}, "notes": ["In a magnet one shift for all transitions is crude, and those within an ion's own shell, which colour many such crystals, are missing.", "The onsets share the error of HSE06's gap. In our tests on eight chalcogenides of divalent manganese, HSE06 missed the measured gap by 0.3 eV on average, and was about 1 eV too narrow in the one oxide.", "The remaining notes are on the crystal's structure and ground state.", "r²SCAN can choose the wrong magnetic order, or give one to a crystal that really has none."], "caution": "Some of these results are doubtful; see the notes after them.", "values": {"refractive_index_at_long_wavelengths": 2.63, "electronic_permittivity": 6.9, "refractive_index_at_589_nm": 2.82, "refractive_index_at_589_nm_by_polarisation": {"across c": 2.82, "along c": 2.83}, "birefringence_at_long_wavelengths": 0.008, "birefringence_at_589_nm": 0.016, "abbe_number": null, "onset_of_direct_absorption_at_1_per_μm_eV": 2.9, "onset_above_band_gap_eV": 0.5, "onset_of_direct_absorption_at_10_per_μm_eV": 3.28, "direct_absorption_at_589_nm_per_μm": 0, "efficiency_of_an_ideal_solar_cell_0.5_μm_thick_by_direct_absorption_percent": 5.6}, "structure": {"cell": {"a": 3.865, "c": 18.921}, "sites": [["Mg", "3a", 0, 0, 0], ["Mn", "3b", 0, 0, 0.5], ["Se", "6c", 0, 0, 0.2495]], "relaxed_in": "r²SCAN", "starting_structure": "a calculated one from the Alexandria database"}, "ground_state": {"method": "r²SCAN", "program": "dft", "energy_above_hull_meV_per_atom": 37, "magnetic_order": "antiferromagnetic"}, "notes_on_the_results": {"notes": ["Every transition is moved up by 0.52 eV, which makes the least direct gap 2.46 eV, as in HSE06. The band gap in HSE06 is 2.39 eV, and without phonons nothing is absorbed between the two.", "The transition across r²SCAN's least direct gap is forbidden or nearly so: its Kane energy 2|p|²/m is under 0.01 eV. The first transition at that point whose mean Kane energy is 1 eV or more lies 1.28 eV higher.", "Direct absorption that is under 1 per μm, but can still matter in a thick piece, begins at the least direct gap of 2.46 eV.", "The polarisations' onsets lie close together: their spread, from where one reaches 1 per μm to where all do, is 0.06 eV.", "Up to 9 eV, the mean ε₂, smoothed by 0.1 eV, has a peak of 12 at 5.6 eV.", "The mean index rises by 0.1864 from 656 to 486 nm, for an Abbe number of 9.8, which doesn't count, since the crystal absorbs at or near those wavelengths.", "Sunlight (AM1.5G) offers 7.6 mA/cm² above the band gap of 2.39 eV, of which a film 500 nm thick on a mirror, with no reflection at its front, absorbs 2.9 by direct transitions. With only the radiative loss of a perfect absorber with that gap, a film's efficiency would be 5.6%.", "The order of its spins splits polarisations that the given structure makes alike, so the spread of the onsets is unsure, and the birefringence may owe something to that order.", "The remaining notes are on the crystal's structure and ground state.", "Another structure of this formula, one built by analogy with a form of MgZnSe₂, in space group Pna2_1, lies 31 meV per atom below the crystal.", "A non-collinear magnetic order, of which none was calculated, is likely to be lower.", "Without a U, the gap in r²SCAN of a compound with moments on an open d shell can be several times too narrow."]}, "run_times": {"this_property": ["HSE06 single point with band energies (16 atoms, 3×3×3 k-mesh, bands at 11 k-points, spin-polarised): 2.0 min on 16 vCPUs (Intel Xeon).", "PBEsol+U single point (16 atoms, 8 k-points, spin-polarised): 8 s on 4 vCPUs (Intel Xeon).", "HSE06 single point (16 atoms, 3×3×3 k-mesh, spin-polarised): 60 s on 16 vCPUs (Intel Xeon).", "r²SCAN single point with independent-particle optics (16 atoms, 128 k-points, 64-point k-mesh for the optics, 197 bands, k·p interpolation between the k-points, spin-polarised): 63 s on 16 vCPUs (AMD EPYC).", "r²SCAN single point with independent-particle optics (16 atoms, 128 k-points, 1 k-point for the optics, 46 empty bands, spin-polarised): 53 s on 16 vCPUs (Intel Xeon).", "Together these used 80 vCPU-minutes."]}}